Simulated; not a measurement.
{"formula": "CeAu4Cd2", "space_group": "I4/mmm", "property": "surface energy and work function", "of": {"face": "(1 0 0)", "terminations": ["CeCd2, with 2 Au at 1.41 Å beneath it as cut", "2 Au, with 2 Au at 0.78 Å beneath it as cut"]}, "method": {"name": "r²SCAN on a slab", "program": "dft"}, "notes": ["The slab's two sides differ, so its energy and stress are their means, and any pair of numbers is in the order of the terminations.", "The slab is bare and stoichiometric. A learned potential (PET-OMat) chose its cut and starting positions, from which r²SCAN relaxed it, with its middle held.", "The values leave out spin–orbit coupling.", "The remaining notes are on the crystal's structure and ground state.", "r²SCAN leaves the 4f electron of trivalent Ce at the Fermi level, which can make an insulator a metal. A partly filled 4f shell has several states in r²SCAN, and a calculation can end in one that is up to 0.1 eV per atom above the lowest.", "r²SCAN can give a metal moments that are too large, or that the real one lacks, and can choose the wrong order."], "caution": "Some of these results are doubtful; see the notes after them.", "values": {"mean_surface_energy_J_per_m2": null, "work_function_eV": null}, "structure": {"cell": {"a": 7.178, "c": 5.58}, "sites": [["Ce", "2a", 0, 0, 0], ["Au", "8h", 0.3043, 0.3043, 0], ["Cd", "4d", 0, 0.5, 0.25]], "relaxed_in": "r²SCAN", "starting_structure": "a calculated one from the Open Quantum Materials Database", "slab": {"atoms": 42, "thickness_A": 10.8, "surface_cell": {"a": 9.09, "b": 9.09, "gamma": 104.3}}}, "ground_state": {"method": "r²SCAN", "program": "dft", "energy_above_hull_meV_per_atom": 0, "magnetic_order": "antiferromagnetic"}, "notes_on_the_results": {"notes": ["Those differ slightly, which adds to the error of any difference between the runs, and can by itself fail a check.", "The slab, or the cell that it's set against, may not have kept the crystal's state of spins and orbitals. So its figures are unreliable, and none is given as a value.", "The cut breaks 20.0 Au–Cd (2.95 Å), 15.0 Ce–Au (3.09 to 3.42 Å) and 5.0 Au–Au (2.81 Å) bonds per nm², for the two new faces together."], "on_the_method": {"known_error": "None applies, since it gives no value."}}, "run_times": {"this_property": ["The learned potential PET-OMat, first guess at the structure, which DFT may not use (14 atoms): 9 s on 4 vCPUs (AMD EPYC).", "The learned potential PET-OMat, screening and relaxations of candidate slabs, 3 runs (at most 96 atoms): from 37 s (1 face) to 4.9 min (12 faces) on 16 vCPUs, summing to 6.3 min.", "r²SCAN relaxation in a fixed cell, 4 runs (spin-polarised, cell with vacuum): from 13 min (42 atoms, 16 k-points, 5 steps) to 17 min (56 atoms, 28 k-points, 6 steps) on 16 vCPUs (AMD EPYC), summing to 57 min.", "r²SCAN single point, 7 runs (spin-polarised): from 3.4 min (14 atoms, 684 k-points) to 62 min (42 atoms, 60 k-points, cell with vacuum) on 16 vCPUs (AMD EPYC), summing to 2.4 h.", "r²SCAN relaxation in a fixed cell, with its SCF unconverged, 2 runs (spin-polarised, cell with vacuum): 50 min (42 atoms, 16 k-points) and 58 min (28 atoms, 49 k-points, 2 steps) on 16 vCPUs (AMD EPYC).", "r²SCAN relaxation in a fixed cell, 2 runs (spin-polarised, cell with vacuum): 2.4 h (28 atoms, 49 k-points, 6 steps) and 4.1 h (42 atoms, 16 k-points, 5 steps) on 32 vCPUs.", "r²SCAN single point, with its SCF unconverged (28 atoms, 100 k-points, spin-polarised, cell with vacuum): 45 min on 16 vCPUs (AMD EPYC).", "r²SCAN single point, with its SCF unconverged (42 atoms, 36 k-points, spin-polarised, cell with vacuum): 50 min on 32 vCPUs (AMD EPYC).", "r²SCAN single point, 2 runs (spin-polarised, cell with vacuum): 90 min (28 atoms, 100 k-points) and 2.4 h (42 atoms, 36 k-points) on 32 vCPUs (Intel Xeon).", "r²SCAN single point (14 atoms, 800 k-points, spin-polarised): 11 min on 16 vCPUs (AMD EPYC).", "r²SCAN single point, out of memory (42 atoms, 36 k-points, spin-polarised, cell with vacuum): 3 s on 32 vCPUs (AMD EPYC).", "Together these used 456 vCPU-hours.", "These runs were for 6 cuts of its faces together."]}}